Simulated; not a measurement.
{"formula": "Sc8NiIn3", "space_group": "P6_3mc", "property": "electric field gradients and quadrupole couplings", "method": {"name": "r²SCAN", "program": "our DFT code", "known_error": "In our tests on 74 crystals, none a known magnet or with a U, 83 quadrupole couplings lay typically 10% from the measured ones, but small ones can be far off, and in four salts with nearly degenerate d orbitals Fe's Mössbauer splittings were mostly 1.6 to 3 times too large."}, "notes": ["The gradients are for atoms at rest. Vzz is the tensor's principal value of largest size. A coupling is the size of eQVzz/h, for the isotope's tabulated quadrupole moment Q (Stone, IAEA, INDC(NDS)-0833, 2021). A site's number counts its element's sites in the structure's order.", "Spin–orbit coupling is left out, which can move the gradients at and beside In. In our tests it moved some heavy elements' by next to nothing, and Bi's in Bi₂Se₃ by over half.", "The gradient at Ni is less sure than the known error says. In our repeats of gradients over 0.3 × 10²¹ V/m² that passed our other checks, our DFT code's and VASP's sizes differed by over a quarter at 17 of 48 sites of Ni and 12 of 44 of Ir, against 4% of all others.", "The gradients are those of the magnetic state, whose order, uneven filling of the orbitals or slight distortion can give a site a gradient or an asymmetry that the structure's symmetry forbids. Where it makes a site's atoms differ, the largest is given. An NQR line leaves out the hyperfine field of that order, which would split it."], "caution": "Some of these results are doubtful; see the notes after them.", "values": {"sites": {"Sc1": {"Vzz_1e21_V_per_m2": -2.05, "asymmetry": 0.0, "isotope": "45Sc", "quadrupole_coupling_size_MHz": 10.9, "highest_NQR_line_MHz": 2.34}, "Sc2": {"Vzz_1e21_V_per_m2": -0.47, "asymmetry": 0.04, "isotope": "45Sc", "quadrupole_coupling_size_MHz": 2.48, "highest_NQR_line_MHz": 0.53}, "Sc3": {"Vzz_1e21_V_per_m2": -3.11, "asymmetry": 0.51, "isotope": "45Sc", "quadrupole_coupling_size_MHz": 16.5, "highest_NQR_line_MHz": 3.45}, "Sc4": {"Vzz_1e21_V_per_m2": -2.6, "asymmetry": 0.61, "isotope": "45Sc", "quadrupole_coupling_size_MHz": 13.8, "highest_NQR_line_MHz": 2.85}, "Ni": {"Vzz_1e21_V_per_m2": 2.28, "asymmetry": 0.01, "isotope": "61Ni", "quadrupole_coupling_size_MHz": 8.92, "highest_NQR_line_MHz": 4.46}, "In": {"Vzz_1e21_V_per_m2": 4.74, "asymmetry": 0.92, "Vzz_axis": "towards a neighbouring Sc", "isotope": "115In", "quadrupole_coupling_size_MHz": 88.4, "highest_NQR_line_MHz": 13.7}}}, "structure": {"cell": {"a": 9.764, "c": 6.412}, "sites": [["Sc", "2a", 0, 0, 0], ["Sc", "2b", "1/3", "2/3", 0.1067], ["Sc", "6c", 0.1784, 0.8216, 0.7702], ["Sc", "6c", 0.4723, 0.5277, 0.4888], ["Ni", "2b", "1/3", "2/3", 0.7156], ["In", "6c", 0.1638, 0.8362, 0.2455]], "relaxed_in": "r²SCAN", "starting_structure": "a guess, made by putting other elements into another crystal's structure, and relaxing or resizing it with learned potentials"}, "ground_state": {"method": "r²SCAN", "program": "our DFT code", "energy_above_hull_meV_per_atom": 0, "magnetic_order": "antiferromagnetic", "kind_of_order_is_decided_in_this_method": false}, "notes_on_the_results": {"notes": ["By Löwdin's projections, In's p orbital along the axis of Vzz holds 0.97 electrons, and the two across it 1.04 each on average. These counts move charge from anions to cations, so they compare only between sites with like neighbours, and to about 0.03 electron. In our tests an imbalance of under 0.2 electron followed the gradient poorly.", "At Sc1, Sc2, Sc3, Sc4 and Ni, a coarser mesh of k-points may change the gradient by up to a quarter, or by 0.04 × 10²¹ V/m² where it is small.", "Where the asymmetry is near 1, Vzz's sign and axis say little.", "The remaining notes are on the crystal's structure and ground state.", "The magnetic order is undecided, since the lowest states are too close to rank with confidence. DFT often gives a metal weak moments that the real one lacks, so this one's may not be real."]}, "run_times": {"this_property": ["Our DFT code, r²SCAN single point with electric field gradients, 2 runs (48 atoms, spin-polarised): 14 min (60 k-points) and 15 min (96 k-points) on 16 vCPUs.", "Our DFT code, r²SCAN single point (48 atoms, 144 k-points, spin-polarised): 25 min on 16 vCPUs (AMD EPYC).", "Together these used 14 vCPU-hours."]}}